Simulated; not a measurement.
{"formula": "K2NaMoO4", "space_group": "I-4", "property": "effective masses", "method": {"name": "r²SCAN+U without spin–orbit coupling or phonons, as the bare bands' conductivity masses, averaged over each edge's carriers at 300 K", "program": "The DFT code and BoltzTraP2 26.3.1"}, "notes": ["A carrier's mass is the harmonic mean over directions.", "The distance to the next band is the least at one k-point, among the states within 0.1 eV of the edge.", "The masses are averaged over magnetic domains.", "The moments are held in their order, which a real crystal may have lost at 300 K. Another order, even of nearly the same energy, can halve or double a heavy mass.", "These masses can depend strongly on the U, and with the same U two codes differed by a quarter in one of our tests. Real carriers in such a crystal may hop as small polarons, which are left out.", "The remaining notes are on the crystal's structure and ground state.", "The gap in r²SCAN+U may be too narrow, but a U on Mo or W can also open a gap in a crystal that is really a metal.", "r²SCAN+U can choose the wrong magnetic order, or give one to a crystal that really has none.", "A U can give moments to a compound with one d electron that really has none, as it does the metal SrVO₃, and VO₂, whose ions really pair."], "caution": "Some of these results are doubtful; see the notes after them.", "values": {"electron_mass_mₑ": 5.2, "electron_masses_by_direction_mₑ": {"in the ab plane": 4.6, "along c": 7.1}, "electron_density_of_states_mass_mₑ": 4.7, "effective_density_of_conduction_states_at_300_K_per_cm3": 2.5e+20, "distance_to_the_next_conduction_band_of_its_spin_eV": 0.08, "hole_mass_mₑ": 9.8, "hole_masses_by_direction_mₑ": {"in the ab plane": 9.9, "along c": 9.4}, "hole_density_of_states_mass_mₑ": 9.0, "effective_density_of_valence_states_at_300_K_per_cm3": 6.8e+20, "distance_to_the_next_valence_band_of_its_spin_eV": 2.8}, "structure": {"cell": {"a": 6.081, "c": 7.517}, "sites": [["K", "2a", 0, 0, 0], ["K", "2c", 0, 0.5, 0.25], ["Na", "2b", 0, 0, 0.5], ["Mo", "2d", 0, 0.5, 0.75], ["O", "8g", 0.1645, 0.287, 0.6388]], "relaxed_in": "r²SCAN+U (U = 2.7 eV on Mo)", "starting_structure": "a calculated one from the Alexandria database"}, "ground_state": {"method": "r²SCAN+U", "program": "dft", "energy_above_hull_meV_per_atom": 32, "magnetic_order": "antiferromagnetic"}, "notes_on_the_results": {"notes": ["The magnetic cell is twice as large as the crystal's primitive cell. That folds the bands, so the next band can be the same one, brought from another wavevector."], "on_the_method": {"known_error": "We have no test on magnets or on bands as narrow as its electrons' and holes', whose masses depend strongly on the functional and the U, and whose real carriers often hop as small polarons."}}, "run_times": {"this_property": ["r²SCAN+U single point with band energies, 5 runs (16 atoms, 144 k-points, spin-polarised): from 34 s (bands at 60 k-points) to 2.1 min (bands at 320 k-points) on 16 vCPUs (Intel Xeon), summing to 6.4 min.", "BoltzTraP2, band interpolation and Boltzmann transport (16 atoms, 6 bands, 364 irreducible k-points): 6 s on 4 vCPUs (AMD EPYC).", "Together these used 1.7 vCPU-hours."]}}